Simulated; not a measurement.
{"formula": "BaCu2F8", "space_group": "C2", "property": "quasiparticle band gap", "method": {"name": "G₀W₀ from r²SCAN, without phonons or spin–orbit coupling, but for the values that name the coupling", "program": "dft", "known_error": ""}, "notes": ["For the gap with spin–orbit coupling, each band edge is moved as the coupling moves it in r²SCAN.", "Excitons absorb light below this gap: in our calculations on halides by 0.1 eV in a network with a narrow gap, as in PbI₂, and by 0.5 to 2.3 eV where the gap is wide or the complexes are separate, as in NaCl, LiF and Cs₂TiBr₆.", "The DFT code gives the quasiparticle levels, and our own scripts extrapolate them in plane waves and k-points and interpolate them onto a denser mesh of k-points.", "Coordinates of k are in the reciprocal axes of the conventional cell."], "structure": {"cell": {"a": 12.422, "b": 5.166, "c": 5.544, "beta": 112.14}, "sites": [["Ba", "2a", 0, 0, 0], ["Cu", "4c", 0.2479, 0.0694, 0.7447], ["F", "4c", 0.1072, 0.1801, 0.6924], ["F", "4c", 0.1096, 0.4564, 0.1944], ["F", "4c", 0.1922, 0.9054, 0.4419], ["F", "4c", 0.1947, 0.7482, 0.9613]], "relaxed_in": "r²SCAN", "starting_structure": "a calculated one from the Alexandria database"}, "values": {"band_gap_eV": 2.92, "gap_type": "indirect, but nearly direct", "valence_top_at": "zone-boundary point k = (1, 0, 0)", "conduction_bottom_at": "zone-boundary point k = (0, 0, 0.5)", "least_direct_gap_eV": 2.95, "least_direct_gap_at": "Γ", "numerical_error_eV": 0.07, "quasiparticle_weight_at_valence_top": 0.59, "quasiparticle_weight_at_conduction_bottom": 0.59, "gap_between_the_same_states_in_r²SCAN_eV": 1.27, "gap_between_the_same_states_with_bare_exchange_eV": 13.7, "band_gap_with_spin_orbit_eV": 2.9, "conduction_bottom_with_spin_orbit_at": "near k = (0.25, 0, −0.46)", "least_direct_gap_with_spin_orbit_eV": 2.95}, "ground_state": {"method": "r²SCAN", "program": "dft", "energy_above_hull_meV_per_atom": 64, "band_gap_eV": 1.26, "magnetic_order": "none"}, "notes_on_the_results": {"notes": ["Other k-points, in another valley or along a flat band, lie so near an edge in energy that whether the gap is direct is too close to tell. Taken at face value, the valence band is 0.01 eV lower at Γ than at the zone-boundary point k = (1, 0, 0), and the conduction band is about as high at a point near k = (0, 0.4, 0) as at the zone-boundary point k = (0, 0, 0.5).", "On 96 k-points, with the screening and the empty bands cut off at 100 eV, G₀W₀'s gap is an unconverged 3.05 eV. Extrapolating the mesh, from 48 and 96 points, changes that by 0.00 eV. Extrapolating the basis, by runs with harder PAW files and cutoffs of up to 260 eV on a coarser mesh, and by a remainder that is fitted to higher cutoffs in small cells, changes it by −0.12 eV. The numerical error is about ±0.07 eV, mostly from the basis.", "With a quasiparticle's weight this low, the one-step correction is unreliable.", "Spin–orbit coupling changes r²SCAN's gap by under 0.02 eV."]}, "run_times": {"this_property": ["G₀W₀@r²SCAN quasiparticle energies with their ground state, 2 runs (11 atoms, 426 bands, 100 eV screening cutoff): 23 s (48 k-points) and 66 s (96 k-points) on 16 vCPUs (AMD EPYC).", "G₀W₀@r²SCAN quasiparticle energies with their ground state, 4 runs (11 atoms, 4 k-points): from 6 s (426 bands, 100 eV screening cutoff) to 52 s (1,621 bands, 260 eV screening cutoff) on 4 vCPUs (AMD EPYC), summing to 94 s.", "r²SCAN single point with band energies, 2 runs (11 atoms, 60 k-points): 9 s (bands at 2 k-points) and 12 s (bands at 32 k-points) on 4 vCPUs (AMD EPYC).", "r²SCAN+SOC single point with band energies (11 atoms, 60 k-points, with a search for the band edges over many further k-points): 17 s on 16 vCPUs (AMD EPYC).", "Together these used 36 vCPU-minutes."]}}